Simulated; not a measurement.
{"formula": "V4ZnGaC2", "space_group": "P-6m2", "property": "Bader charges", "method": {"name": "r²SCAN, with Bader's analysis of the density", "program": "our DFT code", "known_error": "In our tests on over 100 crystals, our DFT code's and VASP's mean charges of an element differed by 0.01 e in the median, and by about 0.3 e at most, in perchlorates, where our DFT code's match a calculation with all the electrons."}, "notes": ["A Bader charge is not an oxidation state: in a salt it's usually smaller, and in an alloy it also counts how the atoms share the space.", "Our own script averages the atoms' charges, and gives any maximum of the density on a bond between two like atoms of a non-metal or metalloid to those atoms.", "Electrons between the atoms, as in an electride, count as an atom's unless the density has a maximum there."], "structure": {"cell": {"a": 2.912, "c": 12.869}, "sites": [["V", "2g", 0, 0, 0.3364], ["V", "2h", "1/3", "2/3", 0.1671], ["Zn", "1a", 0, 0, 0], ["Ga", "1d", "1/3", "2/3", 0.5], ["C", "2i", "2/3", "1/3", 0.2501]], "relaxed_in": "r²SCAN", "starting_structure": "a calculated one from the Open Quantum Materials Database"}, "values": {"mean_charges_e": {"V": 1.21, "Zn": -0.56, "Ga": -0.65, "C": -1.81}, "mean_basin_volumes_Å3": {"V": 9.6, "Zn": 17.3, "Ga": 17.9, "C": 10.5}}, "ground_state": {"method": "r²SCAN", "program": "our DFT code", "energy_above_hull_meV_per_atom": 3, "magnetic_order": "none"}, "run_times": {"this_property": ["Our DFT code, r²SCAN single point with Bader charges (8 atoms, 1,156 k-points): 32 s on 4 vCPUs (AMD EPYC)."]}}